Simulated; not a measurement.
{"series": "P on Si's site in different crystals", "what_changes": "the host, in order of its band gap", "about": "These values are gathered from the members' own records, and the series may have further members that aren't given here. A pair of members is compared in the methods that have both. The methods disagree on it if two put it in opposite orders, each by more than any stated margin, and it's otherwise too close to tell if one is within that margin. Signs are counted likewise. A percentage is null where the mean size is within the margin. Agreement between methods doesn't show that they're right.", "quantities": [{"quantity": "the donor level, at which it stops being positive, in eV below the conduction-band bottom", "methods_and_checks": ["Each member is one guest atom in a supercell at one k-point, corrected for the cell's size, and usually by a larger cell in r²SCAN, which in narrow gaps has four. With VASP its structures were searched for in PBEsol and relaxed in r²SCAN, with rVV10 where that is named. The hybrids HSE06 and DD-RSH-CAM, in our DFT code, start mainly from those and from each other's, and r²SCAN's levels are set against HSE06's band edges, so the three aren't independent. Spin–orbit coupling is left out. Where an element has several sites, members may be on different ones. A value that isn't settled is left out, and the members' own records have further doubts. On 104 measured levels r²SCAN was 14% of the gap off on average, which passed our mark. It missed on 3d metals on a site and in Ge. On 105 measured levels HSE06 was 13% of the gap off on average, which passed our mark. It missed on 3d metals on a site, on interstitials and in Ge. On 98 measured levels DD-RSH-CAM was 16% of the gap off on average, which passed our mark. It missed on 3d metals on a site, on interstitials, in Ge, on single acceptors, on interstitial hydrogen and on 3d metals. The tests of the method as it's run here weren't blind: the calculation, and our rules for which values count, were refined after results on those cases had been seen, though nothing was fitted to them. In earlier blind tests against measurement, all three passed our mark on hydrogen and missed it on single donors, and r²SCAN passed it on 3d metals and missed it on single acceptors. A level in the gap is never negative, so the tally of signs says nothing here."], "members": [{"member": "MoSi2 (P6_222)", "note": "A hydrogen-like model gives it in each method.", "r²SCAN": 0.0, "HSE06": 0.0, "DD-RSH-CAM": 0.0}, {"member": "RuSi (P2_13)", "note": "A hydrogen-like model gives it in r²SCAN. A spread carrier makes it less sure in HSE06 and DD-RSH-CAM.", "r²SCAN": 0.01, "HSE06": 0.23, "DD-RSH-CAM": 0.16}, {"member": "GeSi3 (P-4m2)", "note": "A hydrogen-like model gives it in each method.", "r²SCAN": 0.03, "HSE06": 0.03, "DD-RSH-CAM": 0.03}, {"member": "GeSi (F-43m)", "note": "A spread carrier makes it less sure in DD-RSH-CAM. It isn't settled in r²SCAN and HSE06.", "DD-RSH-CAM": 0.0}, {"member": "Si (Fd-3m)", "note": "A hydrogen-like model gives it in r²SCAN and HSE06. A spread carrier makes it less sure in DD-RSH-CAM.", "r²SCAN": 0.03, "HSE06": 0.03, "DD-RSH-CAM": 0.04}, {"member": "SiC (F-43m)", "note": "A hydrogen-like model gives it in each method.", "r²SCAN": 0.04, "HSE06": 0.04, "DD-RSH-CAM": 0.04}, {"member": "SiC (P6_3mc)", "note": "A hydrogen-like model gives it in each method.", "r²SCAN": 0.05, "HSE06": 0.05, "DD-RSH-CAM": 0.05}, {"member": "Si2CN4 (Aea2)", "note": "It is (+1/−1) in each method. It was also given starting structures that our other runs suggested, which other members may have lacked.", "r²SCAN": 2.02, "HSE06": 2.01, "DD-RSH-CAM": 2.63}, {"member": "Si3N4 (P6_3/m)", "note": "It is (+1/−1) in each method.", "r²SCAN": 1.71, "HSE06": 1.75, "DD-RSH-CAM": 2.14}, {"member": "ZrSiO4 (I4_1/amd)", "note": "It is (+1/−1) in HSE06 and DD-RSH-CAM. It rests on a trapped carrier's orbital in r²SCAN. It was also given starting structures that our other runs suggested, which other members may have lacked.", "r²SCAN": 0.98, "HSE06": 0.82, "DD-RSH-CAM": 1.24}, {"member": "Si3N4 (P31c)", "note": "It is (+1/−1) in each method.", "r²SCAN": 1.79, "HSE06": 1.88, "DD-RSH-CAM": 2.29}, {"member": "Si2ON2 (Cmc2_1)", "note": "It is (+1/−1) in each method.", "r²SCAN": 1.9, "HSE06": 1.92, "DD-RSH-CAM": 2.34}, {"member": "HfSiO4 (I4_1/amd)", "note": "It is (+1/−1) in each method. It was also given starting structures that our other runs suggested, which other members may have lacked.", "r²SCAN": 1.61, "HSE06": 1.51, "DD-RSH-CAM": 1.95}, {"member": "SiO2 (P3_221)", "note": "It is (+1/−1) in each method.", "r²SCAN": 1.87, "HSE06": 1.94, "DD-RSH-CAM": 2.74}], "agreement": {"margin": 0.05, "all methods": {"on_each_member's_sign": {"agree": 7, "disagree": 0, "too_close_to_tell": 6}, "on_each_pair's_order": {"agree": 60, "disagree": 1, "too_close_to_tell": 17}}, "r²SCAN against DD-RSH-CAM": {"on_each_member's_sign": {"agree": 7, "disagree": 0, "too_close_to_tell": 6}, "on_each_pair's_order": {"agree": 60, "disagree": 1, "too_close_to_tell": 17}, "mean_difference": -0.278, "mean_absolute_difference_as_percent_of_the_mean_size": 23.1, "mean_absolute_difference_in_changes_between_members_as_percent_of_their_mean_size": 24.6}, "HSE06 against DD-RSH-CAM": {"on_each_member's_sign": {"agree": 8, "disagree": 0, "too_close_to_tell": 5}, "on_each_pair's_order": {"agree": 65, "disagree": 1, "too_close_to_tell": 12}, "mean_difference": -0.265, "mean_absolute_difference_as_percent_of_the_mean_size": 22.9, "mean_absolute_difference_in_changes_between_members_as_percent_of_their_mean_size": 24.5}}}, {"quantity": "the acceptor level, at which it turns negative, in eV above the valence-band top", "methods_and_checks": ["Each member is one guest atom in a supercell at one k-point, corrected for the cell's size, and usually by a larger cell in r²SCAN, which in narrow gaps has four. With VASP its structures were searched for in PBEsol and relaxed in r²SCAN, with rVV10 where that is named. The hybrids HSE06 and DD-RSH-CAM, in our DFT code, start mainly from those and from each other's, and r²SCAN's levels are set against HSE06's band edges, so the three aren't independent. Spin–orbit coupling is left out. Where an element has several sites, members may be on different ones. A value that isn't settled is left out, and the members' own records have further doubts. On 104 measured levels r²SCAN was 14% of the gap off on average, which passed our mark. It missed on 3d metals on a site and in Ge. On 105 measured levels HSE06 was 13% of the gap off on average, which passed our mark. It missed on 3d metals on a site, on interstitials and in Ge. On 98 measured levels DD-RSH-CAM was 16% of the gap off on average, which passed our mark. It missed on 3d metals on a site, on interstitials, in Ge, on single acceptors, on interstitial hydrogen and on 3d metals. The tests of the method as it's run here weren't blind: the calculation, and our rules for which values count, were refined after results on those cases had been seen, though nothing was fitted to them. In earlier blind tests against measurement, all three passed our mark on hydrogen and missed it on single donors, and r²SCAN passed it on 3d metals and missed it on single acceptors. A level in the gap is never negative, so the tally of signs says nothing here."], "members": [{"member": "MoSi2 (P6_222)", "note": "None is counted, though there may be one, in each method."}, {"member": "RuSi (P2_13)", "note": "None is counted, though there may be one, in each method."}, {"member": "GeSi3 (P-4m2)", "note": "None is counted, though there may be one, in each method."}, {"member": "GeSi (F-43m)", "note": "None was found in DD-RSH-CAM. None is counted, though there may be one, in r²SCAN and HSE06."}, {"member": "Si (Fd-3m)", "note": "None is counted, though there may be one, in each method."}, {"member": "SiC (F-43m)", "note": "None is counted, though there may be one, in each method."}, {"member": "SiC (P6_3mc)", "note": "None was found in each method."}, {"member": "Si2CN4 (Aea2)", "note": "It is (+1/−1) in each method. It was also given starting structures that our other runs suggested, which other members may have lacked.", "r²SCAN": 3.75, "HSE06": 3.77, "DD-RSH-CAM": 4.83}, {"member": "Si3N4 (P6_3/m)", "note": "It is (+1/−1) in each method.", "r²SCAN": 4.05, "HSE06": 4.02, "DD-RSH-CAM": 4.73}, {"member": "ZrSiO4 (I4_1/amd)", "note": "It is (+1/−1) in HSE06 and DD-RSH-CAM. It isn't settled in r²SCAN. It was also given starting structures that our other runs suggested, which other members may have lacked.", "HSE06": 5.64, "DD-RSH-CAM": 6.76}, {"member": "Si3N4 (P31c)", "note": "It is (+1/−1) in each method.", "r²SCAN": 4.34, "HSE06": 4.25, "DD-RSH-CAM": 4.97}, {"member": "Si2ON2 (Cmc2_1)", "note": "It is (+1/−1) in each method.", "r²SCAN": 4.72, "HSE06": 4.67, "DD-RSH-CAM": 5.79}, {"member": "HfSiO4 (I4_1/amd)", "note": "It is (+1/−1) in each method. It was also given starting structures that our other runs suggested, which other members may have lacked.", "r²SCAN": 5.64, "HSE06": 5.74, "DD-RSH-CAM": 6.94}, {"member": "SiO2 (P3_221)", "note": "It is (+1/−1) in each method.", "r²SCAN": 5.92, "HSE06": 5.88, "DD-RSH-CAM": 8.22}], "agreement": {"margin": 0.05, "all methods": {"on_each_member's_sign": {"agree": 7, "disagree": 0}, "on_each_pair's_order": {"agree": 20, "disagree": 1}}, "DD-RSH-CAM against HSE06": {"on_each_member's_sign": {"agree": 7, "disagree": 0}, "on_each_pair's_order": {"agree": 20, "disagree": 1}, "mean_difference": 1.18, "mean_absolute_difference_as_percent_of_the_mean_size": 24.3, "mean_absolute_difference_in_changes_between_members_as_percent_of_their_mean_size": 53.0}, "r²SCAN against HSE06": {"on_each_member's_sign": {"agree": 6, "disagree": 0}, "on_each_pair's_order": {"agree": 15, "disagree": 0}, "mean_difference": 0.015, "mean_absolute_difference_as_percent_of_the_mean_size": 1.2, "mean_absolute_difference_in_changes_between_members_as_percent_of_their_mean_size": 7.3}}}, {"quantity": "formation energy from the elements at 0 K, with the Fermi level in mid-gap, in eV", "methods_and_checks": ["The guest comes from its element at 0 K, and any atom that it replaces returns to its own, so no compound limits their chemical potentials. The Fermi level is in the middle of HSE06's gap, and each method has its own lowest charge there. The elements have r²SCAN's structures and magnetic orders in each method, but for weak moments and moves worth under 0.05 eV, and any change that r²SCAN found in a larger supercell is added in each. Unless it's noted otherwise, the r²SCAN and rev-vdW-DF2 values are VASP's, shifted by our DFT code's difference from it on single points in r²SCAN. The HSE06 value comes from the same code and supercells as its levels, with no dispersion forces. The rev-vdW-DF2 value comes from single points in VASP on r²SCAN's structures and spins, at each charge within 0.5 eV of the lowest in r²SCAN. HSE06's and rev-vdW-DF2's formation energies haven't been checked against measurements."], "members": [{"member": "MoSi2 (P6_222)", "r²SCAN": 0.93, "HSE06": 0.98, "rev-vdW-DF2": 0.87}, {"member": "RuSi (P2_13)", "r²SCAN": 0.44, "HSE06": 0.59, "rev-vdW-DF2": 0.4}, {"member": "GeSi3 (P-4m2)", "r²SCAN": -0.04, "HSE06": -0.03, "rev-vdW-DF2": 0.0}, {"member": "GeSi (F-43m)", "r²SCAN": 0.31, "rev-vdW-DF2": 0.28}, {"member": "Si (Fd-3m)", "r²SCAN": -0.1, "HSE06": -0.07, "rev-vdW-DF2": -0.04}, {"member": "SiC (F-43m)", "r²SCAN": 0.31, "HSE06": 0.32, "rev-vdW-DF2": 0.35}, {"member": "SiC (P6_3mc)", "r²SCAN": 0.82, "HSE06": 0.83, "rev-vdW-DF2": 0.87}, {"member": "Si2CN4 (Aea2)", "note": "It was also given starting structures that our other runs suggested, which other members may have lacked.", "r²SCAN": 2.9, "HSE06": 2.8, "rev-vdW-DF2": 2.89}, {"member": "Si3N4 (P6_3/m)", "r²SCAN": 3.01, "HSE06": 2.95, "rev-vdW-DF2": 3.02}, {"member": "ZrSiO4 (I4_1/amd)", "note": "It was also given starting structures that our other runs suggested, which other members may have lacked.", "r²SCAN": 1.51, "HSE06": 1.33, "rev-vdW-DF2": 1.64}, {"member": "Si3N4 (P31c)", "r²SCAN": 3.0, "HSE06": 2.95, "rev-vdW-DF2": 3.0}, {"member": "Si2ON2 (Cmc2_1)", "r²SCAN": 3.04, "HSE06": 2.95, "rev-vdW-DF2": 3.07}, {"member": "HfSiO4 (I4_1/amd)", "note": "It was also given starting structures that our other runs suggested, which other members may have lacked.", "r²SCAN": 1.97, "HSE06": 1.76, "rev-vdW-DF2": 2.05}, {"member": "SiO2 (P3_221)", "r²SCAN": 2.87, "HSE06": 2.71, "rev-vdW-DF2": 2.89}], "agreement": {"margin": 0.1, "all methods": {"on_each_member's_sign": {"agree": 12, "disagree": 0, "too_close_to_tell": 2}, "on_each_pair's_order": {"agree": 82, "disagree": 0, "too_close_to_tell": 9}}, "rev-vdW-DF2 against r²SCAN": {"on_each_member's_sign": {"agree": 12, "disagree": 0, "too_close_to_tell": 2}, "on_each_pair's_order": {"agree": 82, "disagree": 0, "too_close_to_tell": 9}, "mean_difference": 0.0229, "mean_absolute_difference_as_percent_of_the_mean_size": 2.8, "mean_absolute_difference_in_changes_between_members_as_percent_of_their_mean_size": 4.0}, "HSE06 against r²SCAN": {"on_each_member's_sign": {"agree": 11, "disagree": 0, "too_close_to_tell": 2}, "on_each_pair's_order": {"agree": 72, "disagree": 0, "too_close_to_tell": 6}, "mean_difference": -0.0454, "mean_absolute_difference_as_percent_of_the_mean_size": 5.3, "mean_absolute_difference_in_changes_between_members_as_percent_of_their_mean_size": 8.1}}}]}